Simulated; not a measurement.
{"step": "SiFN(CH3)2* → N(CH3)2* + SiF*", "face": "NiSi₂(111)", "about": "Part of a network of reactions for the thermal atomic layer deposition of NiSi2 on itself. The slab was cut from the crystal at rev-vdW-DF2's lattice (a = 5.437 Å), and is 10.9 Å thick, with its lowest 50% of atoms held and Si outermost. In rev-vdW-DF2 it had the lowest surface energy of 18 endings of 9 low-index faces that aren't polar, each in its smallest cell, at chemical potentials midway between those of the film's equilibria with its two neighbouring solids. In rev-vdW-DF2's tests of this slab with Cl, CO and an adatom, a finer k-mesh than the energies' moved an energy of adsorption by up to 0.02 eV (2.5%), a wider cell (where the site was the same) by 0.009 eV (1.1%), and more held layers by 0.01 eV (1.2%), where the percentages are of those energies' mean size.", "method": "Plane-wave PAW DFT in our DFT code. rev-vdW-DF2 made the structures and vibrations, from starts that learned potentials proposed, and r²SCAN+rVV10, optB88-vdW and RPBE are single points on those structures. optB88-vdW is close kin to rev-vdW-DF2, so their agreement shows little, and RPBE has no dispersion, so it binds large fragments too weakly. A star marks what is adsorbed. Each fragment is alone in its cell on a clean face, where a film that grows is crowded and rough. Energies are electronic, with no zero-point energy unless they say so. The slab is Ni36Si72, with its lowest 54 atoms held, in a cell of 1.15 nm² by 27.5 Å, with a dipole correction. Its k-mesh is 2×2 shifted for structures and 3×3 shifted for energies, which are extrapolated from a Gaussian smearing of 0.2 eV. Each energy had a search for lower electronic states. rev-vdW-DF2's also tested for a magnet, and the other methods have spin only where it found one. Wavenumbers are with the slab held still, so by the reduced mass the stretch of a bond to one of its atoms is too low, by up to about half where that atom is much the lighter. Reactants and products are each at their lowest found, and apart, from runs that aren't among those timed here. Atoms count as bonded within 1.22 times the sum of their covalent radii plus 0.1 Å, and hollows of different stacking aren't told apart.", "search": "The learned potential PET-MAD began 18 scans and 40 guesses with the bonds half made, and refined the lowest, which it also tried at 24 other places. Another learned potential climbed from 32 copies of the lowest tops. DFT tried 3 of the lowest paths, and a lower one may exist. Moves between sites and conformers are taken to be faster than the step. One calculator jumped between all these structures, which is the likely cause of any warning on its trajectory's energy.", "known_errors": ["Against 15 barriers of small molecules on Ru, Rh, Ir and NiAl, derived from measurements (three are those of functionals that match molecular beams, one of them RPBE), the mean absolute error was 0.41 eV (46% of the mean size) in rev-vdW-DF2, 0.50 (55%) in r²SCAN+rVV10, 0.35 (39%) in optB88-vdW and 0.16 (18%) in RPBE. On average rev-vdW-DF2 put the 7 from the gas 0.56 eV (77%) too low, the 5 splittings on the surface 0.29 eV (31%) too low and the 3 recombinations 0.28 eV (22%) too high. In rev-vdW-DF2, 29 differences between them of over 0.2 eV (0.87 on average) were 58% off, and 86% had the right sign. So rev-vdW-DF2 missed our pass mark (0.2 eV and 25%, with differences under 50% off and 85% right in sign). RPBE met it. Trends between faces are barely tested. No measured case had a halogen, a precursor or a large ligand, or was on Mo or a silicide.", "A random 162 steps were searched again on PET-MAD alone, about three times as hard and from another seed. In rev-vdW-DF2 its top was over 0.1 eV lower (about 14% of a typical barrier) in 24, and that much higher in 11. Only 10 of the lower ones were converged saddles that lead to the products, and those were at most 0.5 eV lower.", "As a test of the program alone, VASP made r²SCAN+rVV10 single points on the same structures for 1099 steps of smaller fragments without spin. Its barriers differed from our DFT code's by a mean 0.004 eV (0.6% of their mean size), and by at most 0.03."], "outcome": "The top is a saddle that was converged on DFT's forces, with a negative curvature along its mode. DFT relaxations from its two sides gave the structures before and after it. Those could stop at 0.05 eV/Å, so either may be a shelf and no true minimum.", "top_above_the_reactants_eV": {"rev-vdW-DF2": 0.51, "r²SCAN+rVV10": 0.65, "optB88-vdW": 0.49, "RPBE": 0.37, "range": "0.28 eV, 55% of their mean size (0.16 eV without RPBE)"}, "reaction_energy_eV": {"rev-vdW-DF2": 0.37, "r²SCAN+rVV10": 0.48, "optB88-vdW": 0.33, "RPBE": 0.18, "range": "0.30 eV, 88% of their mean size (0.15 eV without RPBE)", "signs": "agree"}, "rates": {"about": "By transition-state theory, at kT/h over the highest in free energy of the top and the two sides, with no tunnelling, diffusion or count of equivalent paths. Where two fragments meet, a constant is per site, and is to be multiplied by both coverages. The adsorbate's atoms vibrate harmonically on a rigid slab, with imaginary modes and those under 50 cm⁻¹ raised to that, which understates the entropy of what is loosely bound.", "°C": [200, 300, 400], "forward": {"rev-vdW-DF2_zero_point_change_to_the_top_eV": -0.06, "rev-vdW-DF2_prefactor_over_the_top_at_300_°C_per_s": "4.2e+13", "log10_rate_constant_per_s": {"rev-vdW-DF2": [8.8, 9.7, 10.3], "r²SCAN+rVV10": [7.3, 8.5, 9.3], "optB88-vdW": [9.0, 9.9, 10.5], "RPBE": [10.3, 10.9, 11.4], "range": [3.0, 2.4, 2.1], "range_without_RPBE": [1.7, 1.4, 1.2]}}, "backward": {"rev-vdW-DF2_zero_point_change_to_the_top_eV": 0.0, "rev-vdW-DF2_prefactor_over_the_top_at_300_°C_per_s": "1.2e+12", "log10_rate_constant_per_s": {"rev-vdW-DF2": [10.6, 10.9, 11.1], "r²SCAN+rVV10": [10.3, 10.6, 10.8], "optB88-vdW": [10.4, 10.7, 10.9], "RPBE": [10.1, 10.5, 10.7], "range": [0.5, 0.4, 0.4], "range_without_RPBE": [0.3, 0.3, 0.3]}}}, "in_rev-vdW-DF2": {"apart": {"SiFN(CH3)2*": "N to 1 Si; Si to 1 Ni and 2 Si", "N(CH3)2*": "N to 1 Si", "SiF*": "Si to 1 Ni and 2 Si"}, "along_the_path": {"before": {"eV_against_the_top_on_the_structures_mesh": -0.37, "parting_N5–Si10_Å": 1.94, "bonded": "N to 1 Si; Si to 2 Si"}, "top": {"eV_against_the_top_on_the_structures_mesh": 0.0, "parting_N5–Si10_Å": 2.76, "bonded": "N to 1 Si; Si to 1 Ni and 2 Si"}, "after": {"eV_against_the_top_on_the_structures_mesh": -0.17, "parting_N5–Si10_Å": 3.79, "bonded": "N to 1 Si; Si to 1 Ni and 2 Si"}}, "at_the_top": {"bonds_to_the_slab_Å": {"N5–Si(s)": [1.8], "Si10–Si(s)": [2.38, 2.38], "Si10–Ni(s)": [2.71]}, "own_bonds_Å": {"C1–N5": 1.47, "N5–C6": 1.47, "Si10–F11": 1.62}, "bader_charge_e": -0.62, "bader_charges_e": {"C1": 0.31, "N5": -1.36, "C6": 0.31, "Si10": 0.91, "F11": -0.86}, "work_function_eV": {"clean": 4.74, "with_it": 4.43}, "d_band_centre_of_the_bonded_atoms_when_clean_eV": -2.67, "largest_move_of_a_slab_atom_Å": 0.11, "wavenumbers_cm-1": "101i 63 71 109 121 152 179 191 199 266 275 298 319 514 799 907 1025 1069 1114 1124 1210 1381 1404 1419 1431 1433 1451 2886 2890 2958 2961 3000 3002", "structure_Å": "C1 0.00 0.00 2.63; H2 0.38 -0.28 3.62; H3 0.77 0.59 2.11; H4 -0.90 0.63 2.77; N5 -0.31 -1.21 1.86; C6 -1.20 -2.09 2.63; H7 -0.76 -2.28 3.62; H8 -1.32 -3.05 2.11; H9 -2.20 -1.64 2.77; Si10 2.06 -2.58 1.53; F11 2.65 -2.92 3.00; Si(s) -0.56 -1.07 0.09; Ni(s) 3.27 -3.28 -0.79; Si(s) 1.28 -4.31 0.08; Si(s) 3.17 -1.05 0.08"}}, "run_times": ["a search for a fragment's poses with the learned potential PET-MAD (119 atoms): 1,028 s on 16 vCPUs (AMD EPYC).", "a search for a step's saddles with the learned potential PET-MAD (119 atoms): 1,924 s on 16 vCPUs (Intel Xeon).", "rev-vdW-DF2 search for a saddle and its ends in our DFT code, with the learned potential PET-MAD choosing the steps, 2 runs (119 atoms): 454 to 1,244 s each on 16 vCPUs (AMD EPYC, Intel Xeon).", "rev-vdW-DF2 relaxation of a slab in our DFT code (108 atoms): 33 s on 16 vCPUs (AMD EPYC).", "rev-vdW-DF2 single point on a slab in our DFT code, with a search for lower electronic states, 3 runs (108 to 119 atoms): 26 to 305 s each on 16 vCPUs (AMD EPYC).", "r²SCAN+rVV10 single point on a slab in our DFT code, with a search for lower electronic states, 2 runs (108 to 119 atoms): 128 to 604 s each on 16 vCPUs (AMD EPYC, Intel Xeon).", "optB88-vdW single point on a slab in our DFT code, with a search for lower electronic states, 2 runs (108 to 119 atoms): 47 to 51 s each on 16 vCPUs (AMD EPYC).", "RPBE single point on a slab in our DFT code, with a search for lower electronic states, 2 runs (108 to 119 atoms): 45 to 90 s each on 16 vCPUs (AMD EPYC).", "searches for saddles and their ends with a learned potential, and not DFT (119 atoms): 30 s on one shared H100.", "rev-vdW-DF2 force constants of an adsorbate by finite differences in our DFT code, 2 runs (119 atoms): 459 to 622 s each on 16 vCPUs (AMD EPYC)."]}